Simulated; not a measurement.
{"series": "Al in the voids of amorphous equal alloys of Ta", "what_changes": "the other metal", "about": "These values are gathered from the members' own records, and the series may have further members that aren't given here. A pair of members is compared in the methods that have both. The methods disagree on it if two put it in opposite orders, each by more than any stated margin, and it's otherwise too close to tell if one is within that margin. Signs are counted likewise. A percentage is null where the mean size is within the margin. Agreement between methods doesn't show that they're right.", "quantities": [{"quantity": "the mean solution energy of an extra atom that was put into a void, against its element, in eV", "methods_and_checks": ["Plane-wave PAW DFT, on paths that a learned potential proposed, in cells of 100 to 120 atoms that learned potentials quenched. The other methods are single points on them, and PBEsol's and RPBE's are scaled to their own volumes. This missed its check. In 16 scored cases in glasses of metals alone, the main method's mean barrier was on average 48% from the measured activation energy of diffusion (Hahn et al., 1987; Dörner and Mehrer, 1991; Sharma et al., 1994; Faupel et al., 2003; Rigoni et al., 2024), and too low in all, where our mark was 20%. So these single hops' barriers and rates shouldn't be taken for those of long-range diffusion. Changes between guests in one glass were off by a mean of 0.18 eV, or 65% of their measured size, and 8 of the 8 over 0.3 eV had the right sign. Ag's mean barrier in CuZr was 32% over a doubtful measurement that we had set aside beforehand. No solution energy was checked. Sites differ, so in nitrides and carbides a case's mean solution energy has a standard error of about 0.24 eV (34% of its typical size), and its mean barrier one of 0.23 eV (18%). In other hosts those are 0.16 eV (26%) and 0.18 eV (16%)."]}, {"quantity": "the mean barrier of the lowest single hop that was found from where it came to rest, in eV", "methods_and_checks": ["Plane-wave PAW DFT, on paths that a learned potential proposed, in cells of 100 to 120 atoms that learned potentials quenched. The other methods are single points on them, and PBEsol's and RPBE's are scaled to their own volumes. This missed its check. In 16 scored cases in glasses of metals alone, the main method's mean barrier was on average 48% from the measured activation energy of diffusion (Hahn et al., 1987; Dörner and Mehrer, 1991; Sharma et al., 1994; Faupel et al., 2003; Rigoni et al., 2024), and too low in all, where our mark was 20%. So these single hops' barriers and rates shouldn't be taken for those of long-range diffusion. Changes between guests in one glass were off by a mean of 0.18 eV, or 65% of their measured size, and 8 of the 8 over 0.3 eV had the right sign. Ag's mean barrier in CuZr was 32% over a doubtful measurement that we had set aside beforehand. No solution energy was checked. Sites differ, so in nitrides and carbides a case's mean solution energy has a standard error of about 0.24 eV (34% of its typical size), and its mean barrier one of 0.23 eV (18%). In other hosts those are 0.16 eV (26%) and 0.18 eV (16%)."], "members": [{"member": "amorphous Co₅₀Ta₅₀"}, {"member": "amorphous Ni₅₀Ta₅₀", "note": "In 4 of 6 places it took a host atom's site.", "r²SCAN": 1.13, "PBEsol": 1.14, "RPBE": 1.06}, {"member": "amorphous Cu₅₀Ta₅₀", "note": "In 3 of 6 places it took a host atom's site.", "r²SCAN": 1.14, "PBEsol": 1.09, "RPBE": 1.01}, {"member": "amorphous Ru₅₀Ta₅₀", "note": "In 1 of 6 places it took a host atom's site.", "r²SCAN": 1.37, "PBEsol": 1.33, "RPBE": 1.24}]}, {"quantity": "the mean energy at that hop's top, against the guest's element, in eV", "methods_and_checks": ["Plane-wave PAW DFT, on paths that a learned potential proposed, in cells of 100 to 120 atoms that learned potentials quenched. The other methods are single points on them, and PBEsol's and RPBE's are scaled to their own volumes. This missed its check. In 16 scored cases in glasses of metals alone, the main method's mean barrier was on average 48% from the measured activation energy of diffusion (Hahn et al., 1987; Dörner and Mehrer, 1991; Sharma et al., 1994; Faupel et al., 2003; Rigoni et al., 2024), and too low in all, where our mark was 20%. So these single hops' barriers and rates shouldn't be taken for those of long-range diffusion. Changes between guests in one glass were off by a mean of 0.18 eV, or 65% of their measured size, and 8 of the 8 over 0.3 eV had the right sign. Ag's mean barrier in CuZr was 32% over a doubtful measurement that we had set aside beforehand. No solution energy was checked. Sites differ, so in nitrides and carbides a case's mean solution energy has a standard error of about 0.24 eV (34% of its typical size), and its mean barrier one of 0.23 eV (18%). In other hosts those are 0.16 eV (26%) and 0.18 eV (16%)."], "members": [{"member": "amorphous Co₅₀Ta₅₀"}, {"member": "amorphous Ni₅₀Ta₅₀", "note": "In 4 of 6 places it took a host atom's site.", "r²SCAN": 1.1, "PBEsol": 1.13, "RPBE": 1.04}, {"member": "amorphous Cu₅₀Ta₅₀", "note": "In 3 of 6 places it took a host atom's site.", "r²SCAN": 0.81, "PBEsol": 0.84, "RPBE": 0.77}, {"member": "amorphous Ru₅₀Ta₅₀", "note": "In 1 of 6 places it took a host atom's site.", "r²SCAN": 0.97, "PBEsol": 0.99, "RPBE": 0.88}]}]}